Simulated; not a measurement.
{"formula": "Ta4GaC2", "space_group": "Cmcm", "property": "Bader charges", "method": {"name": "r²SCAN, with Bader's analysis of the density", "program": "our DFT code", "known_error": "In our tests on over 100 crystals, our DFT code's and VASP's mean charges of an element differed by 0.01 e in the median, and by about 0.3 e at most, in perchlorates, where our DFT code's match a calculation with all the electrons."}, "notes": ["Sites are numbered by element in the order of the structure's list, and are given only where an element's atoms differ by 0.05 e or more.", "A Bader charge is not an oxidation state: in a salt it's usually smaller, and in an alloy it also counts how the atoms share the space.", "Our own script averages the atoms' charges, and gives any maximum of the density on a bond between two like atoms of a non-metal or metalloid to those atoms.", "Electrons between the atoms, as in an electride, count as an atom's unless the density has a maximum there.", "The values leave out spin–orbit coupling."], "structure": {"cell": {"a": 3.275, "b": 10.547, "c": 11.104}, "sites": [["Ta", "4a", 0, 0, 0], ["Ta", "4c", 0, 0.4171, 0.25], ["Ta", "8f", 0, 0.2645, 0.6089], ["Ga", "4c", 0, 0.1047, 0.25], ["C", "8f", 0, 0.3633, 0.0614]], "relaxed_in": "r²SCAN", "starting_structure": "a calculated one from the Alexandria database"}, "values": {"mean_charges_e": {"Ta": 1.31, "Ga": -1.16, "C": -2.03}, "charges_of_unlike_sites_e": {"Ta1": 1.54, "Ta2": 1.04, "Ta3": 1.33}, "mean_basin_volumes_Å3": {"Ta": 13.7, "Ga": 17.7, "C": 11.6}}, "ground_state": {"method": "r²SCAN", "program": "our DFT code", "energy_above_hull_meV_per_atom": 63, "magnetic_order": "none"}, "run_times": {"this_property": ["Our DFT code, r²SCAN single point with Bader charges (14 atoms, 450 k-points): 17 s on 16 vCPUs (AMD EPYC)."]}}